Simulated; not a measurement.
{"formula": "Zr3Ni3PdAs4", "space_group": "Pm", "property": "Bader charges", "method": {"name": "r²SCAN, with Bader's analysis of the density", "program": "our DFT code", "known_error": "In our tests on over 100 crystals, our DFT code's and VASP's mean charges of an element differed by 0.01 e in the median, and by about 0.3 e at most, in perchlorates, where our DFT code's match a calculation with all the electrons."}, "notes": ["Sites are numbered by element in the order of the structure's list, and are given only where an element's atoms differ by 0.05 e or more.", "A Bader charge is not an oxidation state: in a salt it's usually smaller, and in an alloy it also counts how the atoms share the space.", "Our own script averages the atoms' charges, and gives any maximum of the density on a bond between two like atoms of a non-metal or metalloid to those atoms.", "Electrons between the atoms, as in an electride, count as an atom's unless the density has a maximum there."], "structure": {"cell": {"a": 6.489, "b": 3.839, "c": 7.338, "beta": 90.4}, "sites": [["Zr", "1a", 0, 0, 0], ["Zr", "1a", 0.4916, 0, 0.1403], ["Zr", "1b", 0.5439, 0.5, 0.514], ["Ni", "1a", 0.3982, 0, 0.7619], ["Ni", "1a", 0.8863, 0, 0.3765], ["Ni", "1b", 0.1741, 0.5, 0.2638], ["Pd", "1b", 0.6664, 0.5, 0.8853], ["As", "1a", 0.2491, 0, 0.4522], ["As", "1a", 0.7972, 0, 0.684], ["As", "1b", 0.2731, 0.5, 0.9267], ["As", "1b", 0.7962, 0.5, 0.2134]], "relaxed_in": "r²SCAN", "starting_structure": "a calculated one from the Open Quantum Materials Database"}, "values": {"mean_charges_e": {"Zr": 1.62, "Ni": -0.16, "Pd": -0.62, "As": -0.94}, "charges_of_unlike_sites_e": {"Zr1": 1.63, "Zr2": 1.58, "Zr3": 1.64, "Ni1": -0.16, "Ni2": -0.09, "Ni3": -0.24, "As1": -0.92, "As2": -0.72, "As3": -0.99, "As4": -1.11}, "mean_basin_volumes_Å3": {"Zr": 13.8, "Ni": 13.4, "Pd": 17.4, "As": 21.0}}, "ground_state": {"method": "r²SCAN", "program": "our DFT code", "energy_above_hull_meV_per_atom": 51, "magnetic_order": "none"}, "run_times": {"this_property": ["Our DFT code, r²SCAN single point with Bader charges (11 atoms, 480 k-points): 47 s on 16 vCPUs (AMD EPYC)."]}}